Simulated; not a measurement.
{"formula": "MgSe", "space_group": "P6_3mc", "property": "point defect", "of": {"defect": "Mg vacancy"}, "method": {"name": "r²SCAN+rVV10 supercell at one k-point, searched from several starting structures in PBEsol, corrected for its size, and set against HSE06's band edges", "program": "VASP 6.6.1, with our DFT code for the band edges and the permittivity, and pydefect 0.10.1 for the correction", "known_error": "This sort of defect wasn't checked systematically, but donors' levels deeper than 0.1 eV were 0.4 eV from measured ones on average, and anion vacancies' 0.6 eV; formation energies were 0.5 eV off for Schottky and Frenkel pairs, nearly all in halides, and a like calculation of neutral oxygen vacancies was 0.8 eV off."}, "notes": ["Charges from +4 to −2 were calculated, in a supercell of 48 atoms whose images lie 10.8 Å apart. There, at one mean-value k-point, away from Γ, VASP relaxed 42 defect structures with PBEsol, and then, with r²SCAN+rVV10, the best at each charge that the defect held. A relaxation stops, often at its first step in the second functional, once it is predicted to gain under 4 meV more in the first or 8 meV in the second, and that gain is counted. One that runs out of steps may have up to 50 meV left. The size correction (after Kumagai and Oba) uses a static permittivity of 6.5 to 7.0 by axis.", "The remaining notes are on the crystal's structure and ground state.", "A real form can lie above another if it is made at high pressure or temperature. DFT can also misrank two forms, as r²SCAN puts rutile above anatase, and hcp Co above bcc.", "The gap in r²SCAN+rVV10 is typically 20 to 30% too narrow, by our tests."], "caution": "Some of these results are doubtful; see the notes after them.", "values": {"stable_charges": null, "transition_levels": null, "formation_energy_with_fermi_level_at_valence_band_top_eV": null, "formation_energy_with_fermi_level_in_mid_gap_eV": null}, "structure": {"cell": {"a": 4.21, "c": 6.789}, "sites": [["Mg", "2b", "1/3", "2/3", 0], ["Se", "2b", "1/3", "2/3", 0.3789]], "relaxed_in": "r²SCAN+rVV10", "starting_structure": "a calculated one from the Materials Project"}, "ground_state": {"method": "r²SCAN+rVV10", "program": "our DFT code", "energy_above_hull_meV_per_atom": 19, "magnetic_order": "none"}, "notes_on_the_results": {"notes": ["The band edges are HSE06's, by our DFT code, 3.7 eV apart. Aligned by the mean electrostatic potential, HSE06's valence-band top lies 0.33 eV below r²SCAN+rVV10's, and its conduction-band bottom 0.03 eV above r²SCAN+rVV10's, whose gap is 3.31 eV with the supercell's settings. Unless it is said below, a deep level stays put while those edges move, so its depth changes by that edge's shift.", "The defect's levels aren't settled, since at a charge of +4, +2 and 0 the whole cell rearranged. Started from the same rearrangement, the perfect supercell gains nothing that matters in PBEsol, so the rearrangement is the defect's own, and reaches too far for this cell.", "The study goes on without counting those runs of the defect, so none of the numbers below is settled. As the Fermi level rises through the gap, the defect's charge goes from +2 to −1, then −2. (+2/−1) isn't settled: at a charge of +1, no state was found that holds its electron, but with a calculated band mass of 0.22 free-electron masses that would be bound too tightly for a hydrogen-like model. The charge of +2 may not be stable at all, since the state at a charge of 0 may lie lower. (−1/−2) lies 2.13 eV above the valence-band top and 1.54 eV below the conduction-band bottom: its hole traps itself on a single Se (one with 3 Mg neighbours). That comes from the closed shell's own orbital, counted from the band edge, which avoids the self-interaction that spreads such a carrier. This level moves with that edge, so HSE06's shift is no part of its depth.", "At a charge of −2, its 4 nearest Se (at first 2.57 Å away) move about 0.05 Å inwards. At a charge of +2, one Se atom nearby moves 3.0 Å, into the empty site, and then has 3 Se at 2.59 Å. At a charge of −1 the defect has the trapped hole. 76% of its orbital is on one Se. The Se's 3 bonds to Mg, of 2.49 Å, lengthen by 0.12 Å. The Se moves 0.25 Å relative to those neighbours.", "Formation energy, not settled: 1.79 eV with the Fermi level in mid-gap (1.38 eV at the valence-band top and −1.59 eV at the conduction-band bottom), under the conditions of growth that favour the defect most, with a chemical potential, counted from the element at 0 K, of −2.81 eV for Mg, in equilibrium with solid MgSe₂ from the Materials Project. Under the conditions that favour it least, it costs 2.81 eV more. Where the energy is below zero, the defect would form until it had moved the Fermi level.", "At a charge of −1 the defect can capture an electron from the conduction-band bottom, which frees 1.54 eV. Its luminescence isn't settled, since its levels aren't, so these numbers are only for information. The atoms then move, by 3.4 amu^½ Å in mass-weighted distance, and give 0.49 eV to phonons, so the emission peaks at 1.05 eV. Of that relaxation, 0.13 eV is the correction for the cell's size, mostly for the ions' polarisation beyond it. The motion and its forces are only those within the cell. By the forces that set off that motion, the phonons' mean energy is 32 meV, and so the Huang–Rhys factor is 16. That makes the band 0.29 eV wide at half its height in the cold, and 0.40 eV at 300 K. The two states' parabolas cross 0.56 eV up, which is the classical barrier to capture without light. Any error in HSE06's gap passes into these energies.", "At a charge of +4, +2, +1 and 0 at least one starting structure didn't settle, or rearranged the whole cell, and is left out. At a charge of 0 or above, the vacancy's holes can bond the anions around it in many ways. So further starting structures brought those anions together, or moved one towards the empty site. The most promising new structures, if any, were also relaxed in r²SCAN+rVV10, and count where it finds them clearly lower. A still lower one isn't ruled out.", "These further numbers aren't settled. States at a charge of +4, +2 and 0 aren't counted, since the whole cell rearranged. A state at a charge of +1 isn't counted, since this method can't put a further, loosely held hole on the same footing as the trapped first one. If they are counted, then by r²SCAN+rVV10's own states, at +4, +3, +2, +1, 0, −1 and −2, without the trapped one, (+2/0) lies 1.04 eV above the valence-band top, (0/−1) lies 1.05 eV above the valence-band top, the metastable (+2/+1) lies 1.51 eV above the valence-band top and the uncounted state at a charge of +4 misses being stable by 0.76 eV.", "At a charge of +2 it has in effect become Se on Mg's site beside a vacancy of Se. No barrier to that change was calculated, so a plain vacancy may persist, with other levels. Only the nearest neighbours are listed, so longer bonds may be left out.", "The remaining notes are on the crystal's structure and ground state.", "The crystal lies 19 meV per atom above another structure of this formula, a measured one (COD 9008673) in space group Fm-3m."]}, "run_times": {"this_property": ["Our DFT code, r²SCAN single point, 2 runs (4 atoms): 3 s (144 k-points) and 7 s (486 k-points) on 4 vCPUs.", "Our DFT code, r²SCAN single point with band energies, 3 runs (4 atoms): from 3 s (245 k-points, bands at 4 k-points) to 6 s (144 k-points, bands at 64 k-points) on 4 vCPUs, summing to 13 s.", "Our DFT code, HSE06 single point with band energies (4 atoms, 75 k-points, bands at 1 k-point): 6 s on 16 vCPUs (AMD EPYC).", "Our DFT code, r²SCAN DFPT Γ-point phonons, permittivity and Born charges with their ground state (4 atoms, 144 k-points, further k-points of its own for the field's response): 14 s on 16 vCPUs (AMD EPYC).", "pydefect, finite-size charge corrections, 50 runs: 2 to 5 s each on 4 vCPUs (AMD EPYC), summing to 2.4 min.", "Its runs, timed or not, include those on the perfect crystal, and any on an element, but not those behind its hull of competing phases."]}}